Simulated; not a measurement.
{"film": "amorphous In₂O₃", "defect": "one added H", "method": "Plane-wave PAW DFT in VASP 6.6.1, with the potentials In_d, Ga_d_GW, Zn, O and H, at 450 eV, in a periodic amorphous cell of about 72 metal atoms, made self-consistent at the one k-point (¼, ¼, ¼). Each run begins with a rough one in PBEsol, which in a charged cell gives a BRMIX warning, as it starts from neutral atoms. Every run is a single point at a structure that r²SCAN relaxed in our DFT code, in a cell that a learned potential had quenched. A defect's structure is a minimum from a search about one site. It needn't be the lowest there, nor its charge the stable one. The cell has one defect for about 100 O, and a uniform background cancels any charge. Its O are matched to the perfect film's by the least movement, which also names any vacant site, and a distance from the defect is from the nearest of that site and its H. r²SCAN and LAK are meta-GGAs, and HSE06 is a screened hybrid. A shift is a core electron's binding energy, as XPS sees it, less its element's mean in the perfect cell. An initial-state shift has no hole, and is that of the depth of r²SCAN's 1s level, for the metals too. A shift with the hole comes from the cost in total energy of taking an electron from one atom's O 1s, In 3d, Ga 2p or Zn 2p shell and out of the cell, while the valence electrons relax, without spin, and the atoms and the other core electrons are held. That cost less the 1s level's depth is set against its mean over eight O, or two atoms of that metal, drawn at random from the perfect cell, and the difference is added to the initial-state shift. A defect's cell is aligned with the perfect one on the levels of the half of the atoms that lie furthest from the defect. The atoms described are any hydroxyl's O, the nearest metal to any H on metal and, where electrons are trapped, the nearby metal or pair of metals whose spheres gain most s electrons in r²SCAN. Beside an H, those must also match the metals that hold the electrons in our DFT code. If that leaves no O or no metal, the most changed one is added, which is that within 4 Å whose 1s level the defect moves most, up or down. In, Ga and Zn count as bonded to O within 2.65, 2.35 and 2.5 Å, and to H within 2.45, 2.2 and 2.25, and H to O within 1.3.", "film's_making": "The film is modelled by 7 cubic, periodic and stoichiometric cells of 180 atoms, with no surface and no hydrogen of their own. A learned potential cooled each from a melt, at 30 K/ps from 1,900 to 700 K, at no pressure. Most compositions were cooled more slowly, but those like this one then tend to crystallise. 5 more of this film's cells were dropped for beginning to crystallise. r²SCAN relaxed the cells to zero pressure, though a cube keeps a shear stress of about 1 GPa, and aged them: it put a vacancy (neutral, and +2) or a proton at each O, or a hydride beside each metal atom, relaxed, undid that and relaxed again, and kept any form that was over 0.04 eV lower with no O–O or metal–metal bond. A wider search can still find lower ones. A sputtered or ALD film isn't made so, and its structure may differ.", "known_errors": "An initial-state shift can have the wrong sign beside a defect: in our first 450 or so defects, r²SCAN's hole added 0.4 to 1.0 eV at a hydroxyl, and took 0.3 to 1.0 eV from a metal with trapped electrons, 0.2 ± 0.1 from a hydride's metal and 0.1 ± 0.2 from an O beside a vacancy. Beside a charged defect that was alone, with no free carriers, the shifts would be roughly 0.2 eV higher for each positive charge and lower for each negative one, which can be 100% of them, and that isn't added. The few drawn atoms leave the zero of the shifts with a hole unsure by about 0.04 eV, or 8% of a shift of 0.5 eV. In five defects' cells, a cutoff of 600 eV or four k-points moved r²SCAN's shifts by at most 0.01 eV, or 2% of their mean size. Between gases, such shifts were within about 5% of those of PySCF with all electrons, though each metal had only two or three gases. No larger cell was tried, and no second code has repeated a film.", "lab_check": "Against hydroxyls' measured O 1s shifts in eight crystalline hydroxides and oxyhydroxides, r²SCAN's were 14% (0.16 eV) off on average, mostly too small, which passes our bar of 25%. LAK's and HSE06's were 12% off. In amorphous InGaZnO₄, ZnGa₂O₄ and ZnAl₂O₄, seven separations of O 1s from a metal's line, less the same in that metal's own oxide, were 92% (0.23 eV) off in r²SCAN, which misses that bar, though the sources themselves scatter by 0.1 to 0.3 eV. The shifts of metal–metal bonds in GaSe and InSe had the right sign and were 33% too small, but are too few for a test. No shift at a vacancy or a hydride was checked.", "series": "XPS shifts: added H atoms in amorphous In₂O₃", "cell": {"name": "cell 4, site 116", "atoms_with_no_defect": "In72 O108", "side_Å": 13.44, "film's_density_g/cm³": 6.77}, "charge": "−1", "hydrogen_is": "a hydroxyl", "atoms_within_4_Å_of_the_defect_or_described_below,_by_their_numbers_in_this_cell,_xyz_in_Å": "H 180: 0.00 0.00 0.00; O 130: -0.45 0.44 0.73; O 131: 2.09 -0.49 0.53; O 116: 0.33 1.56 -1.72; In 54: -1.56 1.84 -0.58; In 52: 1.26 0.81 1.98; O 109: 0.74 -1.46 -1.88; O 102: -2.22 -0.22 -1.19; In 68: 1.11 -2.37 -0.03; O 94: -0.93 -2.38 0.67; In 22: -2.49 -0.90 0.88; In 51: 2.43 0.83 -1.17; In 19: -1.29 -1.62 -2.40; O 160: 1.72 2.63 0.91; O 117: -2.95 1.14 0.90; O 167: 0.28 0.31 3.65; O 126: -0.59 3.80 0.21; In 39: 0.07 1.13 -3.77; In 49: 1.01 3.66 -1.18; In 45: -4.13 3.24 -0.78", "about_this_form": ["In r²SCAN this form's highest filled level lies over the conduction edge or within 0.3 eV of it, so in a larger cell the band may take its electrons.", "Its H is bonded as at charge +1, and metals nearby trap the two further electrons. Except in Ga-rich films with no In, such forms nearly always lie over their site's form at +1 in HSE06, even with the Fermi level at the conduction edge.", "The film doesn't go back once this defect is undone, so its changes include a lasting rearrangement."], "atoms": [{"line": "O 1s of atom 130", "is": "a hydroxyl's O", "neighbours_(and_how_many_O_each_metal_has)": "In at 2.15 Å (5 O), In at 2.22 Å (5 O), In at 2.44 Å (6 O); H at 0.967 Å", "from_the_defect_Å": 0.97, "in_the_perfect_film": "In at 2.15 Å (6 O), In at 2.19 Å (5 O), In at 2.24 Å (6 O), In at 2.38 Å (5 O)", "moved_from_there_Å": 1.18, "initial-state_shift_in_r²SCAN_eV": 0.49, "of_which_the_change_from_the_perfect_film_eV": 0.2, "shift_with_the_hole_eV": {"r²SCAN": 1.3, "LAK": 1.43, "HSE06": 1.25}}, {"line": "In 3d of atom 54", "is": "a metal with a share of the trapped electrons", "neighbours": "O at 2.14, 2.22, 2.23, 2.25 and 2.32 Å; nearest metal In at 2.94 Å", "from_the_defect_Å": 2.48, "in_the_perfect_film": "O at 2.07, 2.15, 2.17, 2.26, 2.29 and 2.33 Å; nearest metal In at 3.15 Å", "moved_from_there_Å": 0.16, "s_electrons_gained_in_r²SCAN": 0.1, "initial-state_shift_in_r²SCAN_eV": 0.21, "of_which_the_change_from_the_perfect_film_eV": 0.16, "shift_with_the_hole_eV": {"r²SCAN": -0.62, "LAK": -0.71, "HSE06": -0.76}}, {"line": "In 3d of atom 45", "is": "a metal with a share of the trapped electrons", "neighbours": "O at 2.10, 2.17, 2.25, 2.28 and 2.37 Å; nearest metal In at 2.94 Å", "from_the_defect_Å": 5.31, "in_the_perfect_film": "O at 2.07, 2.10, 2.14, 2.17, 2.25 and 2.28 Å; nearest metal In at 3.15 Å", "moved_from_there_Å": 0.27, "s_electrons_gained_in_r²SCAN": 0.07, "initial-state_shift_in_r²SCAN_eV": 0.21, "of_which_the_change_from_the_perfect_film_eV": 0.72, "shift_with_the_hole_eV": {"r²SCAN": -0.55, "LAK": -0.64, "HSE06": -0.69}}], "other_atoms_within_4_Å": {"columns": "the atom (and its neighbours), its distance from the defect in Å, its initial-state shift in r²SCAN, and the change in that from the perfect film, in eV", "rows": ["O 131 (In4) 2.22 0.14 -0.11", "O 116 (In4) 2.34 0.35 -0.06", "In 52 (5 O) 2.48 -0.15 -0.30", "O 109 (In3) 2.49 -0.12 0.07", "O 102 (In4) 2.53 0.05 -0.44", "In 68 (5 O) 2.62 0.34 -0.02", "O 94 (In4) 2.64 0.49 -0.11", "In 22 (6 O, was 5 O) 2.79 0.19 -0.34", "In 51 (5 O) 2.82 -0.02 0.19", "In 19 (5 O) 3.17 -0.07 -0.21", "O 160 (In4) 3.28 0.02 0.01", "O 117 (In3) 3.28 -0.69 0.03", "O 167 (In3) 3.67 -0.55 -0.01", "O 126 (In4) 3.85 0.32 0.11", "In 39 (5 O) 3.94 0.01 0.05", "In 49 (6 O) 3.98 0.07 0.10"]}, "initial-state_shifts_in_r²SCAN_of_the_cell's_107_O_other_than_a_hydroxyl's": {"mean_change_from_the_perfect_film_of_the_9_within_4_Å_eV": -0.06, "greatest_eV": {"here": 0.58, "at_the_same_sites_in_the_perfect_film": 0.6}, "number_over_+0.8_eV": {"here": 0, "at_the_same_sites_in_the_perfect_film": 0}}, "rough_addition_to_the_shifts_beside_the_defect_if_it_were_alone,_with_no_background_or_free_carriers,_as_a_point_charge_in_the_film's_calculated_static_permittivity_eV": -0.16, "mean_seconds_for_one_hole_on_16_vCPUs,_with_the_last_two_starting_from_r²SCAN's_orbitals": {"the start in PBEsol": 257, "r²SCAN": 434, "LAK": 625, "HSE06": 2531}, "run_times": ["r²SCAN ground state, with core levels and field gradients, in VASP, 2 runs (180 to 181 atoms): 568 to 721 s each on 16 vCPUs (AMD EPYC, Intel Xeon).", "single points with a core hole in r²SCAN, then LAK, then HSE06, in VASP, 3 runs (181 atoms): 3,453 to 4,233 s each on 16 vCPUs (AMD EPYC, Intel Xeon).", "LAK ground state, with core levels and field gradients, in VASP (181 atoms): 1,096 s on 16 vCPUs (AMD EPYC).", "HSE06 ground state, with core levels and field gradients, in VASP (181 atoms): 3,102 s on 16 vCPUs (AMD EPYC)."]}